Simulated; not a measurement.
{"formula": "Y5Al2", "space_group": "Ibam", "property": "electric field gradients and quadrupole couplings", "method": {"name": "r²SCAN", "program": "dft", "known_error": "In our tests on 74 crystals, none a known magnet or with a U, 83 quadrupole couplings lay typically 10% from the measured ones, but small ones can be far off, and in four salts with nearly degenerate d orbitals Fe's Mössbauer splittings were mostly 1.6 to 3 times too large."}, "notes": ["The gradients are for atoms at rest. Vzz is the tensor's principal value of largest size. A coupling is the size of eQVzz/h, for the isotope's tabulated quadrupole moment Q (Stone, IAEA, INDC(NDS)-0833, 2021). A site's number counts its element's sites in the structure's order.", "The gradients are those of the magnetic state, whose order, uneven filling of the orbitals or slight distortion can give a site a gradient or an asymmetry that the structure's symmetry forbids. Where it makes a site's atoms differ, the largest is given. An NQR line leaves out the hyperfine field of that order, which would split it."], "caution": "Some of these results are doubtful; see the notes after them.", "values": {"sites": {"Y1": {"Vzz_1e21_V_per_m2": 1.45, "asymmetry": 0.31}, "Y2": {"Vzz_1e21_V_per_m2": 3.94, "asymmetry": 0.93}, "Y3": {"Vzz_1e21_V_per_m2": 3.58, "asymmetry": 0.13}, "Al": {"Vzz_1e21_V_per_m2": 0.67, "asymmetry": 0.48, "Vzz_axis": "along b (towards a neighbouring Y)", "isotope": "27Al", "quadrupole_coupling_size_MHz": 2.39, "highest_NQR_line_MHz": 0.689}}}, "structure": {"cell": {"a": 7.95, "b": 14.982, "c": 6.611}, "sites": [["Y", "4a", 0, 0, 0.25], ["Y", "8g", 0, 0.2326, 0.25], ["Y", "8j", 0.1547, 0.4153, 0], ["Al", "8j", 0.2287, 0.6253, 0]], "relaxed_in": "r²SCAN", "starting_structure": "a calculated one from the Alexandria database"}, "ground_state": {"method": "r²SCAN", "program": "dft", "energy_above_hull_meV_per_atom": 69, "magnetic_order": "antiferromagnetic"}, "notes_on_the_results": {"notes": ["By Löwdin's projections, Al's p orbital along the axis of Vzz holds 0.88 electrons, and the two across it 0.92 each on average. These counts move charge from anions to cations, so they compare only between sites with like neighbours, and to about 0.03 electron. In our tests an imbalance of under 0.2 electron followed the gradient poorly.", "At Y1, Y2 and Y3, a coarser mesh of k-points may change the gradient by up to a quarter, or by 0.04 × 10²¹ V/m² where it is small.", "Where the asymmetry is near 1, Vzz's sign and axis say little.", "The remaining notes are on the crystal's structure and ground state.", "DFT often gives a metal weak moments that the real one lacks, so this one's may not be real."]}, "run_times": {"this_property": ["r²SCAN single point with electric field gradients, 2 runs (28 atoms, spin-polarised): 86 s (80 k-points) and 2.4 min (144 k-points) on 16 vCPUs (Intel Xeon).", "r²SCAN single point (28 atoms, 120 k-points, spin-polarised): 3.1 min on 16 vCPUs (Intel Xeon).", "Together these used 1.9 vCPU-hours."]}}